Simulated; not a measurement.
{"formula": "V5Se2S6", "space_group": "C2/m", "property": "refractive index and optical absorption", "method": {"name": "r²SCAN by independent particles, moved to HSE06's gap, without excitons, local fields, phonons or spin–orbit coupling", "program": "dft", "known_error": "We have no test on magnets, and in our tests on 54 other crystals with direct gaps over 1.2 eV, it missed the refractive index measured below the gap by 3% on average."}, "notes": ["HSE06 can open a false gap in a magnetic chalcogenide, pnictide or intermetallic compound of V, Cr, Fe, Co or Ni that is really a metal, or make a real gap far too wide: in one of our tests three times the measured one.", "The onsets share the error of HSE06's gap. In our tests on 44 magnetic insulators of 3d metals, HSE06 missed the measured gap, mostly an edge of absorption, by 0.7 eV on average, and was usually too wide.", "Coordinates of k are in the reciprocal axes of the conventional cell.", "The remaining notes are on the crystal's structure and ground state.", "r²SCAN can choose the wrong magnetic order, or give one to a crystal that really has none."], "caution": "Some of these results are doubtful; see the notes after them.", "values": {"refractive_index_at_long_wavelengths": 3.84, "electronic_permittivity": 14.8, "refractive_index_at_589_nm": 3.41, "refractive_index_at_589_nm_by_polarisation": {"at 8° from c": 3.09, "nearly perpendicular to the bc plane": 3.39, "along b": 3.75}, "birefringence_at_long_wavelengths": 0.721, "birefringence_at_589_nm": 0.659, "abbe_number": null, "onset_of_direct_absorption_at_1_per_μm_eV": 0.93, "onset_above_band_gap_eV": 0.27, "onset_of_direct_absorption_at_10_per_μm_eV": 1.16, "direct_absorption_at_589_nm_per_μm": 34, "efficiency_of_an_ideal_solar_cell_0.5_μm_thick_by_direct_absorption_percent": 18.1}, "structure": {"cell": {"a": 11.406, "b": 7.019, "c": 8.175, "beta": 133.5}, "sites": [["V", "2a", 0, 0, 0], ["V", "4h", 0, 0.2106, 0.5], ["V", "4i", 0.2427, 0, 0.955], ["Se", "4i", 0.3055, 0, 0.3294], ["S", "4i", 0.2112, 0, 0.6461], ["S", "8j", 0.0513, 0.2419, 0.8401]], "relaxed_in": "r²SCAN", "starting_structure": "a calculated one, made by putting other elements into a structure from the Materials Project or the Crystallography Open Database and relaxing it with the learned potential PET-OMat"}, "ground_state": {"method": "r²SCAN", "program": "dft", "energy_above_hull_meV_per_atom": 5, "magnetic_order": "ferromagnetic"}, "notes_on_the_results": {"notes": ["Every transition is moved up by 0.73 eV, which makes the least direct gap 0.93 eV, as in HSE06. The band gap in HSE06 is 0.66 eV, and without phonons nothing is absorbed between the two. The spectrum's run in the DFT code moved the transitions up by 0.53 eV, and our own script moved them from there to HSE06's direct gap, keeping their dipoles and finding the change in ε₁ by the Kramers–Kronig relation.", "The transition across r²SCAN's least direct gap, at a point near k = (1, 0.23, −0.5), is weak: its Kane energy 2|p|²/m is 0.13 eV, as a mean over polarisations. The first transition at that point whose mean Kane energy is 1 eV or more lies 2.32 eV higher.", "Some polarisation reaches 1 per μm at 0.93 eV, and at 1.06 eV all of them do, a spread of 0.13 eV. The first polarisation lies at 28° from c and the last at 14° from a, 89° apart.", "Up to 8 eV, the mean ε₂, smoothed by 0.1 eV, has peaks of 11 at 1.7 eV and 11 at 4.3 eV.", "Light of 589 nm lies above the direct gap, so the index there is the real part of a complex one, which we haven't tested and which can change fast with the wavelength. The mean index doesn't rise from 656 nm to 486, where it is 3.57 and 3.17, so it has no Abbe number.", "The mean indices, the absorption, its onsets and the efficiency are from n and k averaged over the three principal polarisations, whose permittivities are the eigenvalues of the complex tensor. The electronic permittivity is the mean of those eigenvalues in the static limit, and so needn't be the mean index squared. At 589 nm the three polarisations have indices of 3.15, 3.33 and 3.75, and coefficients 4πk/λ of 28, 54 and 20 per μm. The principal polarisations aren't all linear here, so their indices differ from those of linear ones, which give the birefringence. The onsets that are given for single polarisations are for linear ones, which needn't be these. Where the polarisations differ much, a real film or powder can be far from their mean, depending on its grains' size and orientation.", "Sunlight (AM1.5G) offers 61.1 mA/cm² above the band gap of 0.66 eV, of which a film 500 nm thick on a mirror, with no reflection at its front, absorbs 51.8 by direct transitions. With only the radiative loss of a perfect absorber with that gap, a film's efficiency would be 18.1%. That is as uncertain as the absorption near the edge.", "The shift exceeds the gap that it corrects, so the strength of the absorption near the edge is uncertain. Where that absorption is strong, the index is uncertain too, even at long wavelengths. In a magnet one shift for all transitions is crude, and those within an ion's own shell, which colour many such crystals, are missing.", "The HSE06 gap to which the spectrum is moved is itself unsure. Another state of the electrons lies only 1.0 meV per atom above the one that is taken, and has a gap of about 0.5 eV, so the shift hangs on a very small difference in energy.", "The remaining notes are on the crystal's structure and ground state.", "Calculated moments can open a gap as narrow as this crystal's in one that is really a metal, as r²SCAN's do in TaSe₂, though a real gap may also be wider."]}, "run_times": {"this_property": ["HSE06 single point with band energies (13 atoms, 3×3×3 k-mesh, bands at 11 k-points, spin-polarised): 61 s on 16 vCPUs (AMD EPYC).", "PBEsol+U single point, 6 runs (13 atoms, 16 k-points, spin-polarised): 9 s to 1.7 min each on 4 vCPUs (AMD EPYC), summing to 2.8 min.", "PBEsol+U search for the lowest filling of the orbitals (13 atoms, 16 k-points, spin-polarised, light settings): 92 s on 4 vCPUs (AMD EPYC).", "PBEsol+U single point, 2 runs (13 atoms, 16 k-points, spin-polarised): 13 to 15 s each on 4 vCPUs (AMD EPYC).", "HSE06 single point with band energies, 6 runs (13 atoms, 3×3×3 k-mesh, spin-polarised): from 4.0 min (bands at 2 k-points) to 25 min (bands at 15 k-points) on 16 vCPUs, summing to 74 min.", "r²SCAN single point with independent-particle optics (13 atoms, 180 k-points, 144 bands, k·p interpolation between the k-points, spin-polarised): 63 s on 16 vCPUs (AMD EPYC).", "r²SCAN single point with independent-particle optics (13 atoms, 180 k-points, 1 k-point for the optics, 41 empty bands, spin-polarised): 35 s on 16 vCPUs (AMD EPYC).", "Together these used 21 vCPU-hours.", "Of these, the runs added for an absorption spectrum (methods run: r²SCAN) used 26 vCPU-minutes.", "A calculation may also rest on runs that weren't added for it."]}}